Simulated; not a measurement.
{"formula": "Gd2HfO5", "space_group": "C2/c", "property": "shifts of the vibrations at Γ with pressure", "method": {"name": "harmonic modes at Γ, from force constants by displacements in r²SCAN, in cells with 2% less and more volume, with the shape and atoms relaxed, in the same magnetic order", "program": "The DFT code, with our own scripts for the modes and their slopes", "known_error": "We haven't tested a magnet's slopes against measurement, but in 14 insulators without moments, half of 62 measured slopes, all under 10 cm⁻¹ per GPa, were met within 0.4."}, "notes": ["A Grüneisen parameter is −d ln ν/d ln V, and a slope is that times the frequency over the bulk modulus, both at zero pressure and 0 K.", "In our tests, two codes' Grüneisen parameters differed by up to 0.15 for lines above 170 cm⁻¹, and mostly by up to 0.4 for those from 90 to 150, and none under 90 was compared. For a line near 90 cm⁻¹ that pressure softens fast, they were −5.9 and −4.4.", "Polar modes are taken at their transverse frequencies.", "The cell's angles change too, so the axes' changes needn't add up to the volume's.", "The values leave out spin–orbit coupling.", "The remaining notes are on the crystal's structure and ground state.", "The gap in r²SCAN is typically 20 to 30% too narrow, by our tests.", "r²SCAN can choose the wrong magnetic order, or give one to a crystal that really has none."], "caution": "The crystal's structure or ground state is in some doubt; see the notes after the results.", "values": {"highest_mode_slope_cm-1_per_GPa": 7.6, "highest_mode_gruneisen_parameter": 1.44, "least_gruneisen_parameter_of_modes_from_50_cm-1": null, "modes": [{"frequency_cm-1": 61, "symmetry": "Ag", "allowed_in": "Raman", "gruneisen_parameter": -7.2, "slope_cm-1_per_GPa": -3.2, "kinetic_energy_and_motion": "Gd 88%"}, {"frequency_cm-1": 77, "symmetry": "Bg", "allowed_in": "Raman", "gruneisen_parameter": -6.6, "slope_cm-1_per_GPa": -3.8, "kinetic_energy_and_motion": "Gd 67%, O 33%"}, {"frequency_cm-1": 83, "symmetry": "Bu", "allowed_in": "infrared", "gruneisen_parameter": 0.1, "slope_cm-1_per_GPa": 0.1, "kinetic_energy_and_motion": "Hf 48%, Gd 44%"}, {"frequency_cm-1": 92, "symmetry": "Au", "allowed_in": "infrared", "gruneisen_parameter": -5.0, "slope_cm-1_per_GPa": -3.4, "kinetic_energy_and_motion": "Hf 38%, Gd 32%, O 31%"}, {"frequency_cm-1": 110, "symmetry": "Bu", "allowed_in": "infrared", "gruneisen_parameter": 0.1, "slope_cm-1_per_GPa": 0.1, "kinetic_energy_and_motion": "Hf 46%, Gd 45%"}, {"frequency_cm-1": 111, "symmetry": "Bg", "allowed_in": "Raman", "gruneisen_parameter": -0.5, "slope_cm-1_per_GPa": -0.4, "kinetic_energy_and_motion": "Gd 85%, O 15%"}, {"frequency_cm-1": 114, "symmetry": "Au", "allowed_in": "infrared", "gruneisen_parameter": -0.3, "slope_cm-1_per_GPa": -0.3, "kinetic_energy_and_motion": "Gd 57%, Hf 38%"}, {"frequency_cm-1": 124, "symmetry": "Ag", "allowed_in": "Raman", "gruneisen_parameter": 1.3, "slope_cm-1_per_GPa": 1.1, "kinetic_energy_and_motion": "Gd 97%"}, {"frequency_cm-1": 149, "symmetry": "Au", "allowed_in": "infrared", "gruneisen_parameter": -0.2, "slope_cm-1_per_GPa": -0.2, "kinetic_energy_and_motion": "O 46%, Gd 39%"}, {"frequency_cm-1": 151, "symmetry": "Bu", "allowed_in": "infrared", "gruneisen_parameter": -3.1, "slope_cm-1_per_GPa": -3.4, "kinetic_energy_and_motion": "O 59%, Gd 33%"}, {"frequency_cm-1": 160, "symmetry": "Au", "allowed_in": "infrared", "gruneisen_parameter": -0.3, "slope_cm-1_per_GPa": -0.3, "kinetic_energy_and_motion": "Hf 57%, Gd 22%, O 20%"}, {"frequency_cm-1": 164, "symmetry": "Ag", "allowed_in": "Raman", "gruneisen_parameter": -0.4, "slope_cm-1_per_GPa": -0.5, "kinetic_energy_and_motion": "Gd 87%"}, {"frequency_cm-1": 170, "symmetry": "Bu", "allowed_in": "infrared", "gruneisen_parameter": 0.46, "slope_cm-1_per_GPa": 0.6, "kinetic_energy_and_motion": "Hf 40%, O 37%, Gd 23%"}, {"frequency_cm-1": 174, "symmetry": "Bg", "allowed_in": "Raman", "gruneisen_parameter": 1.65, "slope_cm-1_per_GPa": 2.1, "kinetic_energy_and_motion": "Gd 91%"}, {"frequency_cm-1": 183, "symmetry": "Bu", "allowed_in": "infrared", "gruneisen_parameter": 0.92, "slope_cm-1_per_GPa": 1.2, "kinetic_energy_and_motion": "Hf 45%, O 32%, Gd 23%"}, {"frequency_cm-1": 209, "symmetry": "Bu", "allowed_in": "infrared", "gruneisen_parameter": -1.43, "slope_cm-1_per_GPa": -2.2, "kinetic_energy_and_motion": "O 53%, Hf 36%"}, {"frequency_cm-1": 216, "symmetry": "Au", "allowed_in": "infrared", "gruneisen_parameter": -1.27, "slope_cm-1_per_GPa": -2.0, "kinetic_energy_and_motion": "O 70%, Hf 25%"}, {"frequency_cm-1": 225, "symmetry": "Bg", "allowed_in": "Raman", "gruneisen_parameter": 0.96, "slope_cm-1_per_GPa": 1.6, "kinetic_energy_and_motion": "O 52%, Gd 48%"}, {"frequency_cm-1": 231, "symmetry": "Ag", "allowed_in": "Raman", "gruneisen_parameter": -0.08, "slope_cm-1_per_GPa": -0.1, "kinetic_energy_and_motion": "O 92%"}, {"frequency_cm-1": 235, "symmetry": "Au", "allowed_in": "infrared", "gruneisen_parameter": 0.64, "slope_cm-1_per_GPa": 1.1, "kinetic_energy_and_motion": "Hf 48%, Gd 37%"}, {"frequency_cm-1": 247, "symmetry": "Au", "allowed_in": "infrared", "gruneisen_parameter": 1.23, "slope_cm-1_per_GPa": 2.2, "kinetic_energy_and_motion": "Gd 45%, Hf 36%, O 19%"}, {"frequency_cm-1": 266, "symmetry": "Bg", "allowed_in": "Raman", "gruneisen_parameter": -1.13, "slope_cm-1_per_GPa": -2.2, "kinetic_energy_and_motion": "O 96%"}, {"frequency_cm-1": 314, "symmetry": "Ag", "allowed_in": "Raman", "gruneisen_parameter": null, "slope_cm-1_per_GPa": null, "kinetic_energy_and_motion": "O 87%"}, {"frequency_cm-1": 322, "symmetry": "Bu", "allowed_in": "infrared", "gruneisen_parameter": 1.11, "slope_cm-1_per_GPa": 2.6, "kinetic_energy_and_motion": "O 93%; stretches Gd–O"}, {"frequency_cm-1": 331, "symmetry": "Au", "allowed_in": "infrared", "gruneisen_parameter": 1.99, "slope_cm-1_per_GPa": 4.8, "kinetic_energy_and_motion": "O 91%; stretches Gd–O"}, {"frequency_cm-1": 344, "symmetry": "Bu", "allowed_in": "infrared", "gruneisen_parameter": 1.84, "slope_cm-1_per_GPa": 4.7, "kinetic_energy_and_motion": "O 92%; stretches Gd–O"}, {"frequency_cm-1": 366, "symmetry": "Ag", "allowed_in": "Raman", "gruneisen_parameter": 1.54, "slope_cm-1_per_GPa": 4.2, "kinetic_energy_and_motion": "O 97%; stretches Gd–O"}, {"frequency_cm-1": 367, "symmetry": "Bg", "allowed_in": "Raman", "gruneisen_parameter": 0.8, "slope_cm-1_per_GPa": 2.2, "kinetic_energy_and_motion": "O 98%; stretches Gd–O"}, {"frequency_cm-1": 384, "symmetry": "Au", "allowed_in": "infrared", "gruneisen_parameter": 1.02, "slope_cm-1_per_GPa": 2.9, "kinetic_energy_and_motion": "O 97%; stretches Gd–O"}, {"frequency_cm-1": 402, "symmetry": "Bu", "allowed_in": "infrared", "gruneisen_parameter": 2.03, "slope_cm-1_per_GPa": 6.0, "kinetic_energy_and_motion": "O 94%; stretches Gd–O and Hf–O"}, {"frequency_cm-1": 405, "symmetry": "Bg", "allowed_in": "Raman", "gruneisen_parameter": 0.66, "slope_cm-1_per_GPa": 2.0, "kinetic_energy_and_motion": "O 99%; stretches Gd–O"}, {"frequency_cm-1": 430, "symmetry": "Ag", "allowed_in": "Raman", "gruneisen_parameter": 0.97, "slope_cm-1_per_GPa": 3.1, "kinetic_energy_and_motion": "O 98%; stretches Gd–O"}, {"frequency_cm-1": 454, "symmetry": "Au", "allowed_in": "infrared", "gruneisen_parameter": 1.77, "slope_cm-1_per_GPa": 5.9, "kinetic_energy_and_motion": "O 97%; stretches Hf–O and Gd–O"}, {"frequency_cm-1": 460, "symmetry": "Bu", "allowed_in": "infrared", "gruneisen_parameter": 2.11, "slope_cm-1_per_GPa": 7.1, "kinetic_energy_and_motion": "O 98%; stretches Hf–O"}, {"frequency_cm-1": 462, "symmetry": "Ag", "allowed_in": "Raman", "gruneisen_parameter": 1.0, "slope_cm-1_per_GPa": 3.4, "kinetic_energy_and_motion": "O 99%; stretches Gd–O"}, {"frequency_cm-1": 464, "symmetry": "Au", "allowed_in": "infrared", "gruneisen_parameter": 1.22, "slope_cm-1_per_GPa": 4.2, "kinetic_energy_and_motion": "O 97%; stretches Gd–O"}, {"frequency_cm-1": 493, "symmetry": "Bu", "allowed_in": "infrared", "gruneisen_parameter": 1.97, "slope_cm-1_per_GPa": 7.2, "kinetic_energy_and_motion": "O 99%; stretches Hf–O and Gd–O"}, {"frequency_cm-1": 507, "symmetry": "Bg", "allowed_in": "Raman", "gruneisen_parameter": 1.39, "slope_cm-1_per_GPa": 5.2, "kinetic_energy_and_motion": "O 99%; stretches Hf–O and Gd–O"}, {"frequency_cm-1": 520, "symmetry": "Ag", "allowed_in": "Raman", "gruneisen_parameter": 1.72, "slope_cm-1_per_GPa": 6.6, "kinetic_energy_and_motion": "O 99%; stretches Gd–O and Hf–O"}, {"frequency_cm-1": 525, "symmetry": "Bg", "allowed_in": "Raman", "gruneisen_parameter": 1.92, "slope_cm-1_per_GPa": 7.4, "kinetic_energy_and_motion": "O 99%; stretches Gd–O and Hf–O"}, {"frequency_cm-1": 543, "symmetry": "Bg", "allowed_in": "Raman", "gruneisen_parameter": 1.8, "slope_cm-1_per_GPa": 7.2, "kinetic_energy_and_motion": "O 99%; stretches Gd–O and Hf–O"}, {"frequency_cm-1": 586, "symmetry": "Bu", "allowed_in": "infrared", "gruneisen_parameter": 1.52, "slope_cm-1_per_GPa": 6.5, "kinetic_energy_and_motion": "O 99%; stretches Gd–O"}, {"frequency_cm-1": 597, "symmetry": "Au", "allowed_in": "infrared", "gruneisen_parameter": 1.26, "slope_cm-1_per_GPa": 5.5, "kinetic_energy_and_motion": "O 98%; stretches Gd–O"}, {"frequency_cm-1": 667, "symmetry": "Ag", "allowed_in": "Raman", "gruneisen_parameter": 1.25, "slope_cm-1_per_GPa": 6.1, "kinetic_energy_and_motion": "O 100%; stretches Hf–O and Gd–O"}, {"frequency_cm-1": 713, "symmetry": "Bg", "allowed_in": "Raman", "gruneisen_parameter": 1.44, "slope_cm-1_per_GPa": 7.6, "kinetic_energy_and_motion": "O 99%; stretches Hf–O"}], "bulk_modulus_GPa": 136, "percent_change_of_axes_for_1_percent_of_volume": {"a": 0.18, "b": 0.34, "c": 0.42}}, "structure": {"cell": {"a": 12.011, "b": 5.507, "c": 7.67, "beta": 113.87}, "sites": [["Gd", "8f", 0.1426, 0.4878, 0.2624], ["Hf", "4a", 0, 0, 0], ["O", "4e", 0, 0.1704, 0.25], ["O", "8f", 0.0761, 0.3221, 0.9624], ["O", "8f", 0.1711, 0.1599, 0.6421]], "relaxed_in": "r²SCAN", "starting_structure": "a calculated one from the Alexandria database"}, "ground_state": {"method": "r²SCAN", "program": "dft", "energy_above_hull_meV_per_atom": 60, "magnetic_order": "antiferromagnetic"}, "notes_on_the_results": {"notes": ["The line at 314 cm⁻¹ moves too unevenly on the two sides to have a single slope. Squeezing and stretching give Grüneisen parameters of −0.82 and −0.34. Any other figure for such a line is the mean of the two sides', and counts as no value.", "A separate calculation of its harmonic spectrum, by frozen waves, found no imaginary mode at its own wavevectors.", "The remaining notes are on the crystal's structure and ground state.", "Another structure of this formula, one from the Materials Project in space group Pnma, lies 11 meV per atom below the crystal."]}, "run_times": {"this_property": ["r²SCAN relaxation in a fixed cell, 9 runs (16 atoms, 200 k-points, spin-polarised): from 62 s (3 steps) to 2.0 min (5 steps) on 16 vCPUs (AMD EPYC), summing to 12 min.", "r²SCAN finite-difference Γ-point phonons with their ground state, 3 runs (16 atoms, 36 k-points, spin-polarised): 11 min each on 16 vCPUs (Intel Xeon), summing to 33 min.", "Together these used 12 vCPU-hours."]}}